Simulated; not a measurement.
{"formula": "K2UZrO6", "space_group": "Fm-3m", "property": "effective masses", "method": {"name": "r²SCAN without spin–orbit coupling or phonons, as the bare bands' conductivity masses, averaged over each edge's carriers at 300 K", "program": "The DFT code and BoltzTraP2 26.3.1"}, "notes": ["The distance to the next band is the least at one k-point, among the states within 0.1 eV of the edge.", "Values are capped at 50 mₑ. A heavier mass is only rough, and the interpolation's noise can make it far too light.", "In reality an actinide's 5f bands are much changed by spin–orbit coupling and by correlation, which are left out, so the figures for any edge that is made of them are only a rough guide.", "The remaining notes are on the crystal's structure and ground state.", "Where empty 5f levels set the gap, that in r²SCAN can be far narrower than a hybrid functional's, and we haven't tested it against measurement.", "With spin–orbit coupling a gap in r²SCAN is usually too narrow, so it needn't be nearer the real one than the gap without."], "caution": "Some of these results are doubtful; see the notes after them.", "structure": {"cell": {"a": 8.379}, "sites": [["K", "8c", 0.25, 0.25, 0.25], ["U", "4a", 0, 0, 0], ["Zr", "4b", 0.5, 0.5, 0.5], ["O", "24e", 0.249, 0, 0]], "relaxed_in": "r²SCAN", "starting_structure": "a calculated one from the Alexandria database"}, "values": {"electron_mass_mₑ": "over 50", "electron_density_of_states_mass_mₑ": 46, "effective_density_of_conduction_states_at_300_K_per_cm3": 7.8e+21, "conduction_bottom_at": "Γ", "distance_to_the_next_conduction_band_eV": 0.48, "hole_mass_mₑ": 2.8, "hole_density_of_states_mass_mₑ": 26, "effective_density_of_valence_states_at_300_K_per_cm3": 3.3e+21, "valence_top_at": "Γ", "distance_to_the_next_valence_band_eV": 0.0}, "ground_state": {"method": "r²SCAN", "program": "dft", "energy_above_hull_meV_per_atom": 0, "magnetic_order": "none"}, "notes_on_the_results": {"notes": ["Electrons, whose edge lies at Γ: 930 mₑ in all directions. Their density-of-states mass, with all bands and valleys, is 45.9 mₑ. At the edge's own wavevector, the next band lies 0.87 eV higher. Among the states within 0.1 eV of the edge, that vertical distance falls to about 0.48 eV.", "Three bands meet at the valence top, to within 5 meV.", "With spin–orbit coupling the conduction bottom is at L, so the electrons' masses may differ from these.", "With spin–orbit coupling the valence top is at W, so the holes' masses may differ from these."], "on_the_method": {"known_error": "We have no test on bands as narrow as its electrons', whose masses depend strongly on the functional, and whose real carriers often hop as small polarons."}}, "run_times": {"this_property": ["r²SCAN single point with band energies, 3 runs (10 atoms, 4×4×4 k-mesh): from 9 s (bands at 20 k-points) to 11 s (bands at 1 k-point) on 4 vCPUs (Intel Xeon), summing to 31 s.", "r²SCAN single point with band energies, 4 runs (10 atoms, 4×4×4 k-mesh): from 5 s (bands at 249 k-points) to 12 s (bands at 320 k-points) on 16 vCPUs, summing to 29 s.", "BoltzTraP2, band interpolation and Boltzmann transport (10 atoms, 7 bands, 535 irreducible k-points): 17 s on 4 vCPUs (Intel Xeon).", "Together these used 11 vCPU-minutes."]}}